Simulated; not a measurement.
{"series": "Core levels after a step on bare GaAs(110): TiL₄ dissociates at its bond to L", "what_changes": "the ligand L", "about": "These values are gathered from the members' own records, and the series may have further members that aren't given here. A pair of members is compared in the methods that have both. The methods disagree on it if two put it in opposite orders, each by more than any stated margin, and it's otherwise too close to tell if one is within that margin. Signs are counted likewise. A percentage is null where the mean size is within the margin. Agreement between methods doesn't show that they're right.", "quantities": [{"quantity": "Ti 2p3/2 binding energy from the clean face's vacuum level, in eV", "methods_and_checks": ["Plane-wave PAW DFT in VASP 6.6.1, as the difference of total energies with and without a core hole, corrected on a surface for the hole's periodic images. Each functional takes the same structure, which r²SCAN+rVV10 in our DFT code relaxed, mostly from a learned potential's proposal. Each element's binding energies are tied to one measured line, so the functionals' agreement on their size shows little, and it's their changes between members that test them. The runs have a frozen core, and on our test molecules r²SCAN's 2p shifts of Al, Si, P and S were on average 6 to 7% larger than all-electron PySCF's, by up to 0.6 eV, and some metals' were off by as large a share or more. A small shift whose initial- and final-state parts nearly cancel can be off by a larger one. A member with unlike atoms of an element gives the sort that its note names. Unless the quantity names an element, that atom can be of another element from one member to the next, as the one that binds comes first. Outside metals each face has its own zero, its vacuum level, so a change of binding energy between faces includes that of their potentials, and spectra wouldn't show it as it stands. Members can differ in their site and coverage, and their own records have the known errors."], "members": [{"member": "Cl", "note": "2p3/2 of Ti in Cl3Ti, bonded to 3 Cl, and to As of the surface; its own record has a doubt; its sort is unchecked against measurements. Its energy was slow to settle, probably as electrons drifted into a level that the hole pulls down, so every functional's value may include some or all of that transfer. Its values, but for PBEsol's, are from a second start, which stops sooner, with less transfer of electrons, and where a transfer is real the first may be the better.", "PBEsol": 460.96}, {"member": "NMe₂", "note": "2p3/2 of Ti in C6H18N3Ti, bonded to 3 N, and to As of the surface; its own record has a doubt; its sort is unchecked against measurements. Its energy was slow to settle, probably as electrons drifted into a level that the hole pulls down, so every functional's value may include some or all of that transfer.", "HSE06": 460.74, "PBEsol": 460.4}]}, {"quantity": "shift from the substrate's own line, of a surface atom that the species has changed, in eV", "methods_and_checks": ["Plane-wave PAW DFT in VASP 6.6.1, as the difference of total energies with and without a core hole, corrected on a surface for the hole's periodic images. Each functional takes the same structure, which r²SCAN+rVV10 in our DFT code relaxed, mostly from a learned potential's proposal. Each element's binding energies are tied to one measured line, so the functionals' agreement on their size shows little, and it's their changes between members that test them. The runs have a frozen core, and on our test molecules r²SCAN's 2p shifts of Al, Si, P and S were on average 6 to 7% larger than all-electron PySCF's, by up to 0.6 eV, and some metals' were off by as large a share or more. A small shift whose initial- and final-state parts nearly cancel can be off by a larger one. A member with unlike atoms of an element gives the sort that its note names. Unless the quantity names an element, that atom can be of another element from one member to the next, as the one that binds comes first. Outside metals each face has its own zero, its vacuum level, so a change of binding energy between faces includes that of their potentials, and spectra wouldn't show it as it stands. Members can differ in their site and coverage, and their own records have the known errors."], "members": [{"member": "Cl", "note": "2p3/2 of surface Ga bonded to 3 As, and to Cl of the species; its sort is unchecked against measurements", "r²SCAN": 0.13, "HSE06": 0.15, "PBEsol": 0.11}, {"member": "NMe₂", "note": "2p3/2 of surface Ga bonded to 3 As, and to N of the species; its sort is unchecked against measurements", "r²SCAN": -0.22, "HSE06": -0.2, "PBEsol": -0.22}], "agreement": {"margin": 0.1, "all methods": {"on_each_member's_sign": {"agree": 2, "disagree": 0}, "on_each_pair's_order": {"agree": 1, "disagree": 0}}, "HSE06 against r²SCAN": {"on_each_member's_sign": {"agree": 2, "disagree": 0}, "on_each_pair's_order": {"agree": 1, "disagree": 0}, "mean_difference": 0.02, "mean_absolute_difference_as_percent_of_the_mean_size": 11.4, "mean_absolute_difference_in_changes_between_members_as_percent_of_their_mean_size": 0.0}, "PBEsol against r²SCAN": {"on_each_member's_sign": {"agree": 2, "disagree": 0}, "on_each_pair's_order": {"agree": 1, "disagree": 0}, "mean_difference": -0.01, "mean_absolute_difference_as_percent_of_the_mean_size": 5.7, "mean_absolute_difference_in_changes_between_members_as_percent_of_their_mean_size": 5.7}}}]}